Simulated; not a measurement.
{"formula": "La2Y3", "space_group": "Pnma", "property": "magnetic ground state among collinear orders", "method": {"name": "r²SCAN", "program": "dft", "known_error": "On metals with no moment on V to Ni or in an f shell in our tests, it told rightly whether a magnet has a net moment or is an antiferromagnet in 4 of 7, gave moments to 7 of 18 that have no magnetic order, and made weak magnets' moments several times too large. Its competing phases and elements may have used any of our builds. Put on one zero, their energies agreed within 0.13 meV per atom in nine of ten, but about one magnetic run in fifty ended in another state."}, "notes": ["The moments are spins alone, and a site's is that within a sphere whose radius is about 0.4 of its atom's shortest bond.", "A label such as La1 counts that element's sites, in the structure's order.", "r²SCAN can give a metal moments that are too large, or that the real one lacks, and can choose the wrong order."], "caution": "Some of these results are doubtful; see the notes after them.", "values": {"magnetic_order": "antiferromagnetic", "kind_of_order_is_decided_in_this_method": true, "net_moment_μB_per_formula_unit": 0.0, "site_moments_μB": {"La1": [0.18, -0.18], "Y1": [0.28, -0.28], "Y2": [0.06, -0.06]}, "list_of_orders": [{"order": "the ground state's order (spins opposed in all of the Y1–Y1 pairs at 3.73 Å)", "energy_meV_per_magnetic_atom": -3.1}, {"order": "parallel spins (0.1 μB on La and 0.1 μB on Y)", "energy_meV_per_magnetic_atom": 0}, {"order": "spins opposed in none of the Y2–Y3 pairs at 3.70 Å and all at 3.77 Å (0.1 μB on La)", "energy_meV_per_magnetic_atom": 14.3}]}, "structure": {"cell": {"a": 11.8, "b": 3.636, "c": 16.53}, "sites": [["La", "4c", 0.1338, 0.25, 0.0411], ["La", "4c", 0.1331, 0.25, 0.6423], ["Y", "4c", 0.1056, 0.25, 0.4357], ["Y", "4c", 0.3687, 0.25, 0.3341], ["Y", "4c", 0.3802, 0.25, 0.7465]], "relaxed_in": "r²SCAN", "starting_structure": "a calculated one from the Alexandria database"}, "ground_state": {"method": "r²SCAN", "program": "dft", "energy_above_hull_meV_per_atom": 54}, "notes_on_the_results": {"notes": ["By their coarse meshes of k-points, the list's energies can be several meV off.", "Another structure of this formula, one from Alexandria in space group R-3m, lies 28 meV per atom below the crystal.", "Spins are parallel out to 3.64 Å, and opposed in all of the Y1–Y1 pairs at 3.74 Å and in all of the La1–La1 pairs at 3.89 Å.", "This is the lowest state found from 15 collinear starts. The list's distances and energies, per magnetic atom, are from rougher runs with fewer k-points, on the structure relaxed from parallel spins. With the two compared states relaxed and with the full k-points, this state lies 6.2 meV per magnetic atom below parallel spins. The list leaves out further states, from +14.3 up. The atoms that count as magnetic here are half of the La and 1/3 of the Y."]}}